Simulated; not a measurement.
{"formula": "La2Co", "space_group": "Pnma", "property": "relaxed structure and formation energy", "method": {"name": "r²SCAN", "program": "dft", "known_error": "On alloys and other crystals with few anions or none in our tests, it missed measured formation enthalpies by 0.05 eV per atom and volumes by 1.5% on average. Its competing phases and elements may have used any of our builds. Put on one zero, their energies agreed within 0.13 meV per atom in nine of ten, but about one magnetic run in fifty ended in another state."}, "notes": ["A learned potential took the relaxation's first steps, and DFT finished it. No distortion of lower symmetry was looked for, except any that an order of spins or orbitals brings, so the crystal may be unstable against one.", "The hull is built from a list of measured and predicted phases of these elements, in the same method. Most of those were relaxed by a learned potential and then loosely by DFT, which in a few left the potential's cell as it was.", "In our tests the cohesive energies of 22 transition metals missed by 0.4 eV per atom on average, and a compound carries its elements' errors in proportion.", "The states at the Fermi level are averaged over about 0.1 eV.", "A label such as La1 counts that element's sites, in the structure's order.", "The formation energy is relative to double hcp La and ferromagnetic fcc Co (lower in r²SCAN than its usual form).", "r²SCAN puts the magnetic metals Cr, Fe and Co too low in energy beside many of their compounds, so one that has been made can seem unstable, most of all where that element is among its competing phases. In our tests, the formation energies of CoSb, Co₂P, Zr₂Co, HfCo₂, FeGe, FeSi and Cr₃Si lay about 0.1 to 0.2 eV per atom above measured ones, but those of Pt's alloys with Cr or Fe (CrPt₃, FePt, FePt₃ and Fe₃Pt) lay about as far below."], "caution": "Some of these results are doubtful; see the notes after them.", "structure": {"cell": {"a": 7.034, "b": 5.44, "c": 8.309}, "sites": [["La", "4c", 0.0268, 0.25, 0.1563], ["La", "4c", 0.119, 0.25, 0.6114], ["Co", "4c", 0.2489, 0.25, 0.9539]], "relaxed_in": "r²SCAN", "before_relaxation": {"source": "a calculated one from the Open Quantum Materials Database", "space_group": "Pnma", "cell": {"a": 7.043, "b": 5.375, "c": 8.32}, "sites": [["La", "4c", 0.0186, 0.25, 0.1589], ["La", "4c", 0.1219, 0.25, 0.6104], ["Co", "4c", 0.2555, 0.25, 0.95]]}}, "values": {"formation_energy_eV_per_atom": -0.029, "energy_above_hull_meV_per_atom": 30, "cohesive_energy_eV_per_atom": 4.23, "band_gap_eV": 0.0, "states_at_fermi_level_per_eV_per_atom": 0.84, "unenhanced_sommerfeld_coefficient_mJ_per_K2_per_mol_of_atoms": 1.98, "density_g_per_cm3": 7.03, "volume_Å3_per_atom": 26.5, "magnetic_order": "none", "dimensions_of_bonding": 3, "is_polar": false, "nearest_neighbours_Å": {"La–Co": 2.29}, "neighbours": {"La1": "1 Co at 2.29 Å and 10 La at 3.49 to 3.85 Å [3 more Co at 3.46 to 3.78 Å]", "La2": "4 Co (1 at 2.66, 1 at 2.99 and 2 at 3.16 Å) and 8 La at 3.49 to 3.84 Å", "Co": "5 La (1 at 2.29, 1 at 2.66 and 3 at 2.99 to 3.16 Å, the nearest two 145° apart)"}, "lowest_mixture_of_other_formulas": [{"formula": "La4Co", "space_group": "I4_1/amd", "share_of_atoms": 0.556, "formation_energy_eV_per_atom": -0.05, "structure_is_from": "Alexandria"}, {"formula": "LaCo", "space_group": "P6_3/mmc", "share_of_atoms": 0.444, "formation_energy_eV_per_atom": -0.07, "structure_is_from": "our own calculations"}], "energy_above_that_mixture_meV_per_atom": 30}, "notes_on_the_results": {"notes": ["Learned potentials relaxed some other structures of this formula and put them higher, and DFT didn't calculate them, so one may still be lower. The nearest is in space group C2/m, and is estimated to lie about 45 meV per atom higher.", "The relaxed crystal is itself among the listed phases, one from Alexandria.", "No lower state came from starting with parallel or opposed spins."]}, "run_times": {"relaxation_and_ground_state": ["The learned potential PET-OMat, first guess at the structure, which DFT may not use (12 atoms): 13 s on 4 vCPUs (AMD EPYC).", "r²SCAN single point, 10 runs (12 atoms): from 19 s (120 k-points, light settings) to 70 s (120 k-points, spin-polarised, light settings) on 4 vCPUs (AMD EPYC), summing to 7.1 min.", "r²SCAN single point, 2 runs (12 atoms): 16 s (120 k-points, spin-polarised, light settings) and 16 s (280 k-points) on 16 vCPUs (AMD EPYC).", "r²SCAN relaxation (12 atoms, 120 k-points, 9 steps): 25 s on 16 vCPUs (AMD EPYC).", "r²SCAN single point with band energies (12 atoms, 144 k-points, bands at 150 k-points): 11 s on 16 vCPUs (AMD EPYC).", "Together these used 47 vCPU-minutes."]}}